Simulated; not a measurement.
{"fragment": "CH3", "formula": "CH3", "covered_by": "CH*, 6 in the cell, or 4.8 a nm²", "face": "tetragonal WSi₂(112)", "about": "Part of a network of reactions for the thermal atomic layer deposition of WSi2 on itself. The slab was cut from the crystal at rev-vdW-DF2's lattice (a = 3.226, c = 7.858 Å), and is 8.4 Å thick, with its lowest 57% of atoms held and Si outermost. In rev-vdW-DF2 it had the lowest surface energy of 19 endings of 9 low-index faces that aren't polar, each in its smallest cell, at chemical potentials midway between those of the film's equilibria with its two neighbouring solids. In rev-vdW-DF2's tests of this slab with Cl, CO and an adatom, a finer k-mesh than the energies' moved an energy of adsorption by up to 0.005 eV (0.3%), a wider cell (where the site was the same) by 0.04 eV (2.4%), and more held layers by 0.09 eV (5.5%), where the percentages are of those energies' mean size. Its outer atoms shift off their symmetric places, in patterns that lie within 0.02 eV a cell of one another. The film is taken to be this form of the crystal, though it may grow in another, or be amorphous.", "method": "Plane-wave PAW DFT in our DFT code. rev-vdW-DF2 made the structures and vibrations, from starts that learned potentials proposed, and r²SCAN+rVV10, optB88-vdW and RPBE are single points on those structures. optB88-vdW is close kin to rev-vdW-DF2, so their agreement shows little. RPBE has no dispersion, so it binds large fragments too weakly, to the slab and to each other. A star marks what is adsorbed. Energies are electronic, with no zero-point energy unless they say so. PET-MAD ran with D3 dispersion. The slab is W24Si60, with its lowest 48 atoms held, in a cell of 1.24 nm² by 25 Å, with a dipole correction. Its k-mesh is 2×2 shifted for structures and 3×3 for energies, which are extrapolated from a Gaussian smearing of 0.2 eV. Each energy had a search for lower electronic states. rev-vdW-DF2's also tested for a magnet, and the other methods have spin only where it found one. In a bond or a structure the slab's atoms are marked (s) and the layer's (l), and z is from the slab's highest atom under the layer alone. Atoms count as bonded within 1.22 times the sum of their covalent radii plus 0.1 Å, and hollows of different stacking aren't told apart. Wavenumbers are with the slab held still, so by the reduced mass the stretch of a bond to one of its atoms is too low, by up to about half where that atom is much the lighter. The layer is held still too, so the stretch of a heavy atom's bond to one of its light atoms can be several times too low. The layer's copies are spectators, and whatever the equation names is added to them. Every structure has that same count, which stay whole on the slab but are arranged anew, and its energy is taken against the layer alone, as its own search arranged it, which needn't be the lowest way. What is added can squeeze the spectators into the rest of a small cell, which can cost more than on a wide face at this coverage. Only a metal atom that is added, bare or in a complex, may bond to spectators, and not if one of its ligands is their like. Any other bond to one counts as another species, and so as another step. Whether such a layer would form, or last at a process's temperature, isn't tested here.", "the_layer_alone_in_rev-vdW-DF2": {"copies_by_their_bonds": {"C to 2 Si and 1 W": 4, "C to 3 Si": 2}, "it_rebuilds_the_face": "It moves atoms of the slab by up to about 1.0 Å."}, "known_errors": ["Against 9 binding energies of H, O and small molecules on Ru, Rh and Ir, derived from measurements, the mean absolute error was 0.33 eV (29% of the mean size) in rev-vdW-DF2, 0.49 (43%) in r²SCAN+rVV10, 0.33 (29%) in optB88-vdW and 0.29 (25%) in RPBE. In rev-vdW-DF2, all of them were too strong. RPBE's error is mostly that of NH₃ and two alkanes, which it binds too weakly or not at all. In rev-vdW-DF2, 7 differences between them of over 0.2 eV (0.61 on average) were 25% off, and 100% had the right sign. So rev-vdW-DF2 missed our pass mark (0.2 eV and 25%, with differences under 50% off and 85% right in sign). Trends between faces are barely tested. No measured case had a halogen, a precursor or a large ligand, or was on Mo or a compound.", "That check is of clean faces. Among spectators only two values were checked, water's binding among O on Ru and CO's barrier to burning among O on Rh (with 0.44 of a layer, against the measured 0.5), and the mean absolute error was 0.18 eV (20% of the mean size) in rev-vdW-DF2, 0.33 (37%) in r²SCAN+rVV10, 0.18 (21%) in optB88-vdW and 0.27 (30%) in RPBE. These are too few for a pass.", "A lower arrangement may exist. A fragment that is no step's reactant has seldom had such a start.", "Of 161 random states and tops on covered faces, a search twice as long from another seed found one lower by over 0.1 eV for 29 (18%), by 1.12 eV at most, and only a higher one for 25. It found one for 1 of the 2 that had none.", "In 14 random cases with no spin in the narrower cells, VASP's r²SCAN+rVV10 gave the saddles' heights over their two ends within 0.008 eV of this program's on average (1.0% of their mean size), and 0.04 eV at worst."], "search": "The learned potential PET-MAD relaxed 124 starts, and then 64 changes to the lowest. Some were set aside, as a spectator broke up (4 starts). Another learned potential relaxed the lowest again. DFT relaxed 4 of the proposed structures.", "reaction": "CH3(g) → CH3*", "its_energy_eV": {"covered": {"rev-vdW-DF2": -2.99, "r²SCAN+rVV10": -2.95, "optB88-vdW": -2.96, "RPBE": -2.56, "range": "0.43 eV, 15% of their mean size (0.04 eV without RPBE)", "signs": "agree"}, "clean": {"rev-vdW-DF2": -2.9, "r²SCAN+rVV10": -2.87, "optB88-vdW": -2.87, "RPBE": -2.54}}, "rise_from_the_clean_face_eV": {"rev-vdW-DF2": -0.09, "r²SCAN+rVV10": -0.08, "optB88-vdW": -0.09, "RPBE": -0.02, "range": "0.07 eV, of values near zero (0.01 eV without RPBE)", "signs": "too near zero to tell"}, "in_rev-vdW-DF2": {"bonded": "C to 1 Si", "bonded_on_the_clean_face": "C to 1 Si", "bonds_to_the_slab_Å": {"C1–Si(s)": [1.9]}, "own_bonds_Å": {"C1–H2": 1.1, "C1–H3": 1.1, "C1–H4": 1.1}, "bader_charge_e": -0.65, "bader_charges_e": {"C1": -0.68, "H2": 0.01, "H3": 0.01, "H4": 0.01}, "work_function_eV": {"the_layer_alone": 4.04, "with_it": 3.94}, "to_the_nearest_spectators_Å": ["H3–H(l) 2.39", "H2–C(l) 3.52", "H2–H(l) 3.97"], "structure_Å": "C1 0.00 0.00 1.67; H2 0.92 -0.51 1.99; H3 -0.01 1.00 2.13; H4 -0.87 -0.57 2.04; Si(s) -0.02 0.13 -0.22; H(l) 1.39 2.73 1.24; C(l) 1.70 -3.46 0.23; H(l) 4.81 -0.62 1.19"}, "notes_on_the_results": {"doubts": ["CH3*, with the layer, moves an atom of the slab by about 1.1 Å, so it doesn't simply lie on the face as that was cut."]}, "run_times": ["a search for a fragment's layers with the learned potential PET-MAD (120 atoms): 2,412 s on 16 vCPUs (AMD EPYC).", "anneals by molecular dynamics, and relaxations with a learned potential, and not DFT (96 atoms): 103 s on one shared H100.", "relaxations with a learned potential, and not DFT, 2 runs (96 to 100 atoms): 1 to 2 s each on one shared H100.", "rev-vdW-DF2 relaxation of a slab in our DFT code, 9 runs (96 to 100 atoms): 56 to 329 s each on 16 vCPUs (AMD EPYC, Intel Xeon).", "rev-vdW-DF2 single point on a slab in our DFT code, with a search for lower electronic states, 3 runs (96 to 100 atoms): 31 to 376 s each on 16 vCPUs (AMD EPYC).", "a search for a fragment's poses with the learned potential PET-MAD (88 atoms): 124 s on 16 vCPUs (AMD EPYC).", "a search for a fragment's poses among spectators with the learned potential PET-MAD (100 atoms): 612 s on 16 vCPUs (Intel Xeon).", "r²SCAN+rVV10 single point on a slab in our DFT code, with a search for lower electronic states, 2 runs (96 to 100 atoms): 144 to 146 s each on 16 vCPUs (AMD EPYC).", "optB88-vdW single point on a slab in our DFT code, with a search for lower electronic states, 2 runs (96 to 100 atoms): 61 to 79 s each on 16 vCPUs (AMD EPYC, Intel Xeon).", "RPBE single point on a slab in our DFT code, with a search for lower electronic states, 2 runs (96 to 100 atoms): 31 to 56 s each on 16 vCPUs (AMD EPYC).", "rev-vdW-DF2 force constants of an adsorbate by finite differences in our DFT code (100 atoms): 328 s on 16 vCPUs (AMD EPYC)."]}